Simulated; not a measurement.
{"formula": "Sr2Pd", "space_group": "C2/m", "property": "orbital make-up of the electronic states", "method": {"name": "r²SCAN+rVV10, with Löwdin's projections of the states", "program": "our DFT code", "known_error": "In our tests on 61 crystals, our DFT code and VASP agreed within 0.05 eV on a centre and 1 point on a share nine times in ten, but another choice of orbitals often changes a share by 10 to 60% of itself, and typically moves a centre by 0.1 eV, or by 0.3 for an early metal's d and 0.7 for a metal's p."}, "notes": ["Our DFT code projects the states on free atoms' orbitals, made orthogonal by Löwdin's method, and our own script averages over energy, so counts and shares are approximate.", "A shell's centre is the mean energy of the middle 80% of its filled states, over all its element's atoms, and its marks are the means around their 10% and 90% points. Its count includes its share of the bonds, so a formally empty shell has one too.", "Energies are from the Fermi level, and states are counted down to −12 eV. A shell may have gaps between its marks, so its centre is a mean and needn't be a level. Weight in a distant band can pull a mark far out, and the centre too.", "Densities of states are of both spins, and are converged to about 5%, except beside narrow peaks and in dips. Those at the Fermi level are averaged over about 0.1 eV, so beside a steep edge they take in its tail.", "The rest of the states lies in shells that aren't named, such as most elements' outer s, or in no orbital, as between the atoms. Most metals' empty p shells aren't projected on, so their neighbours' counts and shares take in part of that weight.", "The empty d shell of Sr is projected on for the shares, and not for the counts.", "The d shell of Sr is wide enough to take in part of the neighbours' states, so its weight at the Fermi level can be too high."], "caution": "The crystal's structure or ground state is in some doubt; see the notes after the results.", "values": {"filled_shells": {"Pd 4d": {"electrons_per_atom": 9.7, "centre_eV": -2.77, "lower_mark_eV": -3.3, "upper_mark_eV": -2.2}}, "states_at_the_fermi_level_per_eV_per_atom": 0.51, "mean_states_per_eV_per_atom_in_ranges_from_the_fermi_level": {"−1.5 to 0 eV": 0.5, "−0.3 to 0 eV": 0.51, "0 to 0.3 eV": 0.54, "0 to 1.5 eV": 0.91}, "shares_at_the_fermi_level_percent": {"Sr 4d": 65, "Pd 4d": 5, "the rest": 30}, "states_at_the_fermi_level_per_eV_per_atom_of_its_element": {"Sr 4d": 0.49, "Pd 4d": 0.075}}, "structure": {"cell": {"a": 14.139, "b": 4.155, "c": 9.288, "beta": 128.42}, "sites": [["Sr", "4i", 0.074, 0, 0.3853], ["Sr", "4i", 0.3179, 0, 0.9099], ["Pd", "4i", 0.389, 0, 0.3179]], "relaxed_in": "r²SCAN+rVV10", "starting_structure": "a calculated one from the Alexandria database"}, "ground_state": {"method": "r²SCAN+rVV10", "program": "our DFT code", "energy_above_hull_meV_per_atom": 14, "magnetic_order": "none"}, "notes_on_the_results": {"notes": ["Within 1.5 eV of the Fermi level the density of states, per eV and atom and averaged over about 0.1 eV, is highest (1.23) at +1.00 eV. Within 1.5 eV of the Fermi level it is lowest (0.37) at the lower end of that range.", "The remaining notes are on the crystal's structure and ground state.", "Only estimates put some other structures of this formula higher, so one may still be lower. They rest partly on a stored DFT result in our DFT code's r²SCAN, shifted by a fit to the scale of our DFT code's r²SCAN+rVV10, and partly on structures that a learned potential relaxed, and DFT didn't."]}, "run_times": {"this_property": ["Our DFT code, r²SCAN+rVV10 single point with density of states, 2 runs (6 atoms, 9×9×9 k-mesh, 17×17×17 k-mesh for the density of states): 68 s each on 16 vCPUs (AMD EPYC).", "Of these, the runs added for the analysis of the shells (methods run: r²SCAN+rVV10) used 18 vCPU-minutes.", "Of these, the runs added for the analysis of the Fermi level (methods run: r²SCAN+rVV10) used 18 vCPU-minutes.", "A calculation may also rest on runs that weren't added for it."]}}